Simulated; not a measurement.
{"formula": "CuInTe2", "space_group": "P-4m2", "property": "Pockels effect", "method": {"name": "r²SCAN perturbation theory for χ⁽²⁾, the Raman tensors and the Born charges, and r²SCAN+rVV10 finite displacements for the vibrations at Γ, in a clamped cell at 0 K and at low optical frequency", "program": "The DFT code, with our own scripts for combining those by Veithen, Gonze and Ghosez's formula", "known_error": "The error of these figures isn't known, since our tests against measurement counted no such run."}, "notes": ["Copper's filled 3d levels lie too high in r²SCAN, which often makes the gap far too narrow, so the electrons' response may be several times too large.", "If spin–orbit coupling, which this response leaves out, makes the real gap narrower than r²SCAN's is without it, the electrons' response is probably larger, and if it closes or inverts the gap these values don't hold.", "The remaining notes are on the crystal's structure and ground state.", "The ground state's two gaps alone don't show whether spin–orbit coupling has inverted the bands.", "r²SCAN+rVV10 puts Cu's and Ag's filled d levels too high, so such a compound's gap is typically 0.6 to 1.1 eV too narrow, and can close.", "With spin–orbit coupling a gap in r²SCAN+rVV10 is usually too narrow, unless the bands are inverted, so it needn't be nearer the real one than the gap without."], "caution": "Some of these results are doubtful; see the notes after them.", "values": {"largest_r_pm_per_V": null, "largest_n3r_pm_per_V": null, "largest_n3r_over_the_permittivity_along_the_field_pm_per_V": null}, "structure": {"cell": {"a": 4.39, "c": 6.194}, "sites": [["Cu", "1a", 0, 0, 0], ["In", "1c", 0.5, 0.5, 0.5], ["Te", "2g", 0, 0.5, 0.217]], "relaxed_in": "r²SCAN+rVV10", "starting_structure": "a calculated one from the Materials Project"}, "ground_state": {"method": "r²SCAN+rVV10", "program": "dft", "energy_above_hull_meV_per_atom": 0, "magnetic_order": "none"}, "notes_on_the_results": {"notes": ["This run failed a check, so its figures are only in these notes, as calculated, and aren't given as values. In r²SCAN+rVV10 the least direct gap is only 0.34 eV, under our limit of 0.7 eV, below which a response of third order depends strongly on the gap, and may not be converged.", "The electrons' response keeps r²SCAN's own gap, which is about 0.4 eV on its k-mesh, though a mesh can miss the band edges. The cell is clamped, as above its acoustic resonances, so the part that a piezoelectric strain adds is left out.", "r in pm/V, with its electrons' and its ions' parts in brackets, and x, y and z along a, b and c: r₅₁ = +10.9 (+10.6, +0.30), r₁₃ = +10.7 (+11.4, −0.75), and symmetry gives the rest.", "The largest coefficient for any polarisation of the light and direction of the field is 12.5 pm/V, for light polarised at θ = 54° from z and φ = 0° from x, and a field at θ = 56° from z and φ = 0° from x. The clamped permittivity along that field is 14.1.", "Of that coefficient, taken as positive, the electrons give +12.6 pm/V and the ions −0.04. The ions' largest parts come from the vibrations at 46 cm⁻¹ (+0.79 pm/V, with its kinetic energy 49% on Te, 27% on In and 24% on Cu), 162 cm⁻¹ (−0.77 pm/V, with 49% on Te and 43% on In) and 168 cm⁻¹ (+0.22 pm/V, with 54% on Cu and 43% on Te).", "The electrons' refractive index n at low frequency is 3.397 for light polarised across c and 3.525 along it. A field E changes the refractive index n by −n³rE/2.", "The product n³r reaches 510 pm/V, for about the same light and field as r.", "The ratio of n³r to the clamped permittivity along the field reaches 36.2 pm/V, for about the same light and field as r."]}, "run_times": {"this_property": ["r²SCAN DFPT Raman tensors and χ⁽²⁾ with their ground state (4 atoms, 144 k-points, 1,296-point k-mesh for the density and further k-points of its own for the field's response): 4.8 min on 16 vCPUs (AMD EPYC).", "r²SCAN+rVV10 finite-difference Γ-point phonons with their ground state (4 atoms, 288 k-points): 33 s on 16 vCPUs (AMD EPYC).", "r²SCAN DFPT permittivity and Born charges with their ground state (4 atoms, 288 k-points, 3,072-point k-mesh for the density and further k-points of its own for the field's response): 97 s on 4 vCPUs (AMD EPYC).", "Together these used 91 vCPU-minutes."]}}